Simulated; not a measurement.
{"material": "CuAu(101) on MoB(112) (α-MoB structure)", "family": "metal films on borides", "design": {"metal": "CuAu(101)", "substrate": "MoB(112)"}, "interface": "CuAu(101) on MoB(112) (α-MoB structure)", "metal_structure": "L1₀", "model": "A clean film on a clean face, at 0 K. It is strained to a common cell with at least six of its atoms to a layer, and never to a smaller one or a multiple of that, even where the two lattices match, so it usually meets the face at many different sites. The work of adhesion is the work to part them, or twice the metal's surface energy if that is less. The contact angle follows from it by the Young–Dupré equation.", "method": "r²SCAN+rVV10 with PAW at 450 eV, in the DFT code. The learned potential PET-MAD searched for the face's reconstruction and the film's placing, and DFT relaxed the lowest that it found, with the ceramic's lower half held and the film's outer layers rigid. There is no dipole correction. Each material's crystal and surface energy, and an insulator's band edges, were calculated once beforehand, and aren't among this design's timed runs.", "check_against_measurements": {"summary": "The work of adhesion was compared with published wetting, mostly read at second hand (Samsonov 1973, Passerone 2006 and 2007, and others). Nearly all is of liquid drops, whose works were divided by 0.78, the median ratio of the liquids' measured tensions to the calculated surface energies. On 18 pairs, changes were 1.21 J/m² off, against 1.36 for predicting none. All 18 were calculated to wet fully, though 13 were measured at over 90°, perhaps on oxidised faces. Each value is then twice the metal's surface energy, whatever the substrate. With one disputed pair, Cu on TiB₂, the method is no better than predicting no change. The height is unchecked. Those pairs are all on TiB₂, ZrB₂ and HfB₂, so the other borides are unchecked, as are films of Sb, Bi and compounds.", "properties": {"work of adhesion": {"bar": "missed, with an error in a change of 1.21 J/m² where at most 0.45 was allowed, and 55% of signs right where 80% were needed", "least_change_taken_as_resolved": "1.3 J/m²"}}}, "warnings": ["The film is perfectly ordered, and none of its elements is let gather at a face. Its contact angle is only formal."], "work_of_adhesion_J_per_m2": 2.81, "work_to_part_J_per_m2": 3.06, "work_to_part_before_sides_relax_J_per_m2": 3.43, "work_to_part_by_PET_MAD_J_per_m2": 2.47, "given_back_as_sides_relax_J_per_m2": {"film": 0.22, "ceramic": 0.15}, "contact_angle_degrees": 0, "metal_surface_energy_J_per_m2": 1.41, "ceramic_surface_energy_mean_of_both_faces_J_per_m2": 3.06, "first_layer_above_highest_ceramic_atom_angstrom": 1.83, "first_layer_to_nearest_ceramic_atom": {"Au–B": {"least_angstrom": 2.25, "mean_angstrom": 2.56, "film_atoms": 3, "film_atoms_near_the_least": 1, "near_means_within_angstrom": 0.35}, "Au–Mo": {"least_angstrom": 2.77, "mean_angstrom": 2.85, "film_atoms": 3, "film_atoms_near_the_least": 3, "near_means_within_angstrom": 0.35}, "Cu–B": {"least_angstrom": 2.12, "mean_angstrom": 2.27, "film_atoms": 3, "film_atoms_near_the_least": 2, "near_means_within_angstrom": 0.35}, "Cu–Mo": {"least_angstrom": 2.56, "mean_angstrom": 2.64, "film_atoms": 3, "film_atoms_near_the_least": 3, "near_means_within_angstrom": 0.35}}, "in_the_top_angstrom_of_a_cell_of_the_bare_face": "4 B and 4 Mo", "area_angstrom2": 38.5, "film_principal_strains": [0.0247, -0.03], "angle_as_laid_between_film_shortest_in_plane_bond_and_face_shortest_repeat_degrees": 33.5, "k_mesh": [6, 3, 1], "crystals": ["MoB is indexed in I41/amd, with a = 3.111 Å, c = 16.931 Å, as DFT relaxed it. It started from the Crystallography Open Database's entry 9008953, which PET-MAD relaxed first.", "CuAu is indexed in P4/mmm, with a = 2.845 Å, c = 3.533 Å, as DFT relaxed it. It started from the Crystallography Open Database's entry 9004223, which PET-MAD relaxed first."], "structure_relaxed_by_PET_MAD": {"cell_angstrom": [[4.4, 0.0, 0.0], [0.0, 8.747, 0.0], [0.0, 0.0, 26.796]], "elements": ["B", "B", "Mo", "Mo", "Mo", "Mo", "B", "B", "B", "B", "Mo", "Mo", "Mo", "Mo", "B", "B", "B", "B", "Mo", "Mo", "Mo", "Mo", "B", "B", "B", "B", "Mo", "Mo", "Mo", "Mo", "B", "B", "Cu", "Cu", "Cu", "Au", "Au", "Au", "Cu", "Cu", "Cu", "Au", "Au", "Au", "Cu", "Cu", "Cu", "Au", "Au", "Au", "Cu", "Cu", "Cu", "Au", "Au", "Au"], "positions_angstrom": [[3.287, 6.449, 5.5], [0.013, 2.076, 5.5], [2.21, 2.667, 5.799], [1.09, 7.04, 5.798], [3.294, 0.04, 6.126], [0.007, 4.414, 6.125], [2.228, 5.077, 5.868], [1.072, 0.704, 5.869], [1.094, 5.819, 7.602], [2.205, 1.445, 7.602], [0.027, 2.12, 7.812], [3.273, 6.493, 7.812], [1.1, 8.232, 8.207], [2.2, 3.859, 8.207], [0.0, 4.54, 8.384], [3.3, 0.167, 8.384], [3.293, 5.257, 9.753], [0.007, 0.891, 9.761], [2.216, 1.581, 9.936], [1.086, 5.951, 9.937], [3.282, 7.674, 10.322], [0.021, 3.305, 10.341], [2.208, 3.993, 10.53], [1.096, 8.38, 10.534], [1.087, 4.71, 11.999], [2.206, 0.331, 11.988], [0.006, 1.042, 12.047], [3.278, 5.41, 12.024], [1.088, 7.121, 12.358], [2.206, 2.749, 12.388], [0.022, 3.402, 12.665], [3.29, 7.795, 12.651], [4.894, 8.334, 14.573], [4.927, 11.138, 14.487], [5.069, 13.858, 14.129], [7.097, 9.722, 14.652], [7.246, 12.656, 14.827], [7.186, 15.492, 14.639], [7.158, 8.234, 16.876], [7.16, 11.136, 16.92], [7.171, 14.126, 16.947], [4.939, 9.709, 16.818], [4.962, 12.641, 16.794], [4.956, 15.514, 16.715], [4.595, 8.254, 19.08], [4.595, 11.17, 19.08], [4.595, 14.086, 19.08], [6.795, 9.712, 19.08], [6.795, 12.628, 19.08], [6.795, 15.544, 19.08], [6.326, 8.254, 21.296], [6.326, 11.17, 21.296], [6.326, 14.086, 21.296], [4.126, 9.712, 21.296], [4.126, 12.628, 21.296], [4.126, 15.544, 21.296]]}, "structure_relaxed_by_DFT": {"cell_angstrom": [[4.4, 0.0, 0.0], [0.0, 8.747, 0.0], [0.0, 0.0, 26.796]], "elements": ["B", "B", "Mo", "Mo", "Mo", "Mo", "B", "B", "B", "B", "Mo", "Mo", "Mo", "Mo", "B", "B", "B", "B", "Mo", "Mo", "Mo", "Mo", "B", "B", "B", "B", "Mo", "Mo", "Mo", "Mo", "B", "B", "Cu", "Cu", "Cu", "Au", "Au", "Au", "Cu", "Cu", "Cu", "Au", "Au", "Au", "Cu", "Cu", "Cu", "Au", "Au", "Au", "Cu", "Cu", "Cu", "Au", "Au", "Au"], "positions_angstrom": [[3.287, 6.449, 5.5], [0.013, 2.076, 5.5], [2.21, 2.667, 5.799], [1.09, 7.04, 5.798], [3.294, 0.04, 6.126], [0.007, 4.414, 6.125], [2.228, 5.077, 5.868], [1.072, 0.704, 5.869], [1.094, 5.819, 7.602], [2.205, 1.445, 7.602], [0.027, 2.12, 7.812], [3.273, 6.493, 7.812], [1.1, 8.232, 8.207], [2.2, 3.859, 8.207], [0.0, 4.54, 8.384], [3.3, 0.167, 8.384], [3.289, 5.258, 9.735], [0.006, 0.89, 9.741], [2.217, 1.571, 9.904], [1.079, 5.944, 9.9], [3.284, 7.677, 10.323], [0.016, 3.307, 10.335], [2.199, 3.989, 10.516], [1.105, 8.373, 10.512], [1.11, 4.687, 11.949], [2.201, 0.327, 12.017], [0.0, 1.037, 11.999], [3.3, 5.414, 11.987], [1.098, 7.122, 12.33], [2.214, 2.742, 12.373], [0.02, 3.405, 12.663], [3.312, 7.804, 12.653], [4.926, 8.392, 14.481], [4.966, 11.121, 14.429], [5.133, 13.825, 14.054], [7.139, 9.742, 14.639], [7.298, 12.669, 14.788], [7.218, 15.504, 14.579], [7.235, 8.228, 16.821], [7.235, 11.149, 16.866], [7.254, 14.143, 16.892], [4.997, 9.708, 16.748], [5.031, 12.653, 16.709], [5.026, 15.524, 16.583], [4.553, 8.259, 18.984], [4.553, 11.174, 18.984], [4.553, 14.09, 18.984], [6.753, 9.717, 18.984], [6.753, 12.632, 18.984], [6.753, 15.548, 18.984], [6.284, 8.259, 21.2], [6.284, 11.174, 21.2], [6.284, 14.09, 21.2], [4.084, 9.717, 21.2], [4.084, 12.632, 21.2], [4.084, 15.548, 21.2]]}, "work_of_adhesion_is_capped": "The calculated work to part is larger than the metal's own work of cohesion, so the work of adhesion is the latter. The work to part is the interface's, and a margin of under about 0.1 J/m² doesn't settle which would break first.", "run_times": ["search of a film's placings with PET-MAD (56 atoms): 46 s on 16 vCPUs (Intel Xeon).", "r²SCAN+rVV10 relaxation of a slab, 5 runs (24 to 56 atoms): 27 to 206 s each on 16 vCPUs (AMD EPYC)."]}